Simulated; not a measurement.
{"formula": "LiCuCO3", "space_group": "P2_1/c", "property": "point defect", "of": {"defect": "N on O's site", "site": ["O", "4e", 0.142, -0.0033, 0.3202]}, "method": {"name": "HSE06 supercell at one k-point, with the atoms held where r²SCAN left them after a search in PBEsol, and corrected for its size", "program": "VASP 6.6.1, with our DFT code for the band gap and the permittivities, and pydefect 0.10.1 for the correction"}, "notes": ["The remaining notes are on the crystal's structure and ground state.", "r²SCAN binds monovalent Cu in oxides too weakly against divalent Cu and the metal, by about 0.1 eV for each Cu atom in our test against measurement. So it makes Cu₂O unstable against CuO and Cu, though the real one is stable.", "r²SCAN puts Cu's and Ag's filled d levels too high, so such a compound's gap is typically 0.8 to 1.5 eV too narrow, and can close."], "caution": "Some of these results are doubtful; see the notes after them.", "values": {"stable_charges": null, "transition_levels": null}, "structure": {"cell": {"a": 4.636, "b": 3.035, "c": 16.637, "beta": 95.21}, "sites": [["Li", "4e", 0.1754, 0.2492, 0.0609], ["Cu", "4e", 0.2976, 0.67, 0.7225], ["C", "4e", 0.2844, 0.17, 0.3831], ["O", "4e", 0.142, -0.0033, 0.3202], ["O", "4e", 0.1524, 0.2425, 0.445], ["O", "4e", 0.4417, 0.7386, 0.6177]], "relaxed_in": "r²SCAN", "starting_structure": "a calculated one from the Alexandria database"}, "ground_state": {"method": "r²SCAN", "program": "our DFT code", "energy_above_hull_meV_per_atom": 35, "magnetic_order": "none"}, "notes_on_the_results": {"notes": ["Charges from +1 to −1 were calculated, in a supercell of 144 atoms whose images lie 9.3 Å apart. There, at one mean-value k-point, away from Γ, VASP relaxed ten defect structures with PBEsol, and then, with r²SCAN, the best at each charge that the defect held. A relaxation stops, often at its first step in the second functional, once it is predicted to gain under 4 meV more in the first or 8 meV in the second, and that gain is counted. One that runs out of steps may have up to 50 meV left. The size correction (after Kumagai and Oba) uses a static permittivity of 6.3 to 9.9 by axis. Of three sites it is on the one that is lowest at a charge of −1, by 0.31 and 1.21 eV in PBEsol. Its other charges were started only there, and on another site its levels may differ.", "VASP then ran HSE06 on four of the defect's structures and on the perfect cell, with the atoms held. Those are the states that were stable in r²SCAN or might become so, and the hybrid hasn't tested any other charge. The valence-band top is the perfect cell's highest level, moved by r²SCAN's step from its k-point to the true top, and the gap of 3.6 eV is HSE06's by our DFT code.", "Its levels in HSE06 aren't settled, since not every run finished soundly.", "Counting from the valence-band top, the study from r²SCAN's energies, in the same gap, has (0/−1) at 1.45 eV.", "These further numbers aren't settled. By HSE06's own states, at 0 and −1, (0/−1) lies 1.06 eV above the valence-band top.", "The remaining notes are on the crystal's structure and ground state.", "Learned potentials relaxed some other structures of this formula and put them higher, and DFT didn't calculate them, so one may still be lower."], "on_the_method": {"known_error": "Only two deep acceptors' levels were checked, which were 0.06 and 0.13 eV deeper than measured."}}, "run_times": {"this_property": ["Our DFT code, r²SCAN single point (24 atoms, 40 k-points): 17 s on 4 vCPUs (Intel Xeon).", "Our DFT code, HSE06 single point with band energies (24 atoms, 50 k-points, bands at 1 k-point): 60 s on 16 vCPUs (AMD EPYC).", "Our DFT code, r²SCAN single point with band energies (24 atoms, 100 k-points, bands at 4 k-points): 6 s on 16 vCPUs (AMD EPYC).", "Our DFT code, r²SCAN DFPT Γ-point phonons, permittivity and Born charges with their ground state (24 atoms, 70 k-points, further k-points of its own for the field's response): 49 s on 16 vCPUs (AMD EPYC).", "pydefect, finite-size charge corrections, 17 runs: 2 to 6 s each on 4 vCPUs (AMD EPYC), summing to 69 s.", "Its runs, timed or not, include those on the perfect crystal, and the semilocal search for the defect's structures."]}}